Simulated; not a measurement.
{"formula": "CaMg6Zn2", "space_group": "P4/mmm", "property": "relaxed structure and formation energy", "method": {"name": "r²SCAN", "program": "dft", "known_error": "On alloys and other crystals with few anions or none in our tests, it missed measured formation enthalpies by 0.05 eV per atom and volumes by 1.5% on average. Its competing phases and elements may have used one too. Put on one zero, their energies agreed within 0.13 meV per atom in nine of ten, but about one magnetic run in fifty ended in another state."}, "notes": ["A learned potential took the relaxation's first steps, and DFT finished it. No distortion of lower symmetry was looked for, except any that an order of spins or orbitals brings, so the crystal may be unstable against one.", "The hull is built from a list of measured and predicted phases of these elements, in the same method. Most of those were relaxed by a learned potential and then loosely by DFT, which in a few left the potential's cell as it was.", "The states at the Fermi level are averaged over about 0.1 eV.", "A label such as Mg1 counts that element's sites, in the structure's order.", "The formation energy is relative to fcc Ca, hcp Mg and hcp Zn.", "Our list of phases has no other structure of this formula, so none was compared."], "structure": {"cell": {"a": 4.404, "c": 10.43}, "sites": [["Ca", "1a", 0, 0, 0], ["Mg", "1b", 0, 0, 0.5], ["Mg", "1d", 0.5, 0.5, 0.5], ["Mg", "4i", 0, 0.5, 0.2794], ["Zn", "2h", 0.5, 0.5, 0.1173]], "relaxed_in": "r²SCAN", "before_relaxation": {"source": "a calculated one from the Alexandria database", "space_group": "P4/mmm", "cell": {"a": 4.383, "c": 10.707}, "sites": [["Ca", "1a", 0, 0, 0], ["Mg", "1b", 0, 0, 0.5], ["Mg", "1d", 0.5, 0.5, 0.5], ["Mg", "4i", 0, 0.5, 0.2786], ["Zn", "2h", 0.5, 0.5, 0.1157]]}}, "values": {"formation_energy_eV_per_atom": -0.096, "energy_above_hull_meV_per_atom": 14, "cohesive_energy_eV_per_atom": 1.79, "band_gap_eV": 0.0, "states_at_fermi_level_per_eV_per_atom": 0.44, "unenhanced_sommerfeld_coefficient_mJ_per_K2_per_mol_of_atoms": 1.04, "density_g_per_cm3": 2.6, "volume_Å3_per_atom": 22.48, "magnetic_order": "none", "dimensions_of_bonding": 3, "is_polar": false, "nearest_neighbours_Å": {"Zn–Zn": 2.45, "Mg–Zn": 2.78, "Mg–Mg": 3.11, "Ca–Zn": 3.35}, "neighbours": {"Ca": "8 Zn at 3.35 Å and 8 Mg at 3.65 Å", "Mg1": "12 Mg (4 at 3.11 and 8 at 3.18 Å) [cuboctahedron]", "Mg2": "12 Mg (4 at 3.11 and 8 at 3.18 Å) [cuboctahedron]", "Mg3": "2 Zn at 2.78 Å (105° apart), 8 Mg (4 at 3.11 and 4 at 3.18 Å) and 2 Ca at 3.65 Å [cuboctahedron]", "Zn": "1 Zn at 2.45 Å, 4 Mg at 2.78 Å and 4 Ca at 3.35 Å"}, "lowest_mixture_of_other_formulas": [{"formula": "Mg", "share_of_atoms": 0.472}, {"formula": "CaMg2Zn", "space_group": "Cmcm", "share_of_atoms": 0.333, "formation_energy_eV_per_atom": -0.175, "structure_is_from": "OQMD"}, {"formula": "CaMgZn5", "space_group": "Pnma", "share_of_atoms": 0.194, "formation_energy_eV_per_atom": -0.263, "structure_is_from": "Alexandria"}], "energy_above_that_mixture_meV_per_atom": 14}, "notes_on_the_results": {"notes": ["The relaxed crystal is itself among the listed phases, one from Alexandria.", "No moments survive from a start with parallel spins."]}, "run_times": {"relaxation_and_ground_state": ["The learned potential PET-MAD, first guess at the structure, which DFT may not use (9 atoms): 12 s on 4 vCPUs (Intel Xeon).", "r²SCAN single point, 4 runs (9 atoms): from 8 s (192 k-points, light settings) to 14 s (432 k-points) on 4 vCPUs (AMD EPYC), summing to 48 s.", "r²SCAN relaxation (9 atoms, 196 k-points, 4 steps): 14 s on 4 vCPUs (AMD EPYC).", "r²SCAN single point with band energies (9 atoms, 256 k-points, bands at 115 k-points): 10 s on 16 vCPUs (AMD EPYC).", "Together these used 7.6 vCPU-minutes."]}}